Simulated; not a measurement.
{"formula": "Ca3RuC4", "space_group": "C2/m", "property": "orbital make-up of the electronic states", "method": {"name": "r²SCAN, with Löwdin's projections of the states", "program": "our DFT code", "known_error": "In our tests on 61 crystals, our DFT code and VASP agreed within 0.05 eV on a centre and 1 point on a share nine times in ten, but another choice of orbitals often changes a share by 10 to 60% of itself, and typically moves a centre by 0.1 eV, or by 0.3 for an early metal's d and 0.7 for a metal's p."}, "notes": ["Our DFT code projects the states on free atoms' orbitals, made orthogonal by Löwdin's method, and our own script averages over energy, so counts and shares are approximate.", "A shell's centre is the mean energy of the middle 80% of its filled states, over all its element's atoms, and its marks are the means around their 10% and 90% points. Its count includes its share of the bonds, so a formally empty shell has one too.", "Energies are from the Fermi level, and states are counted down to −12 eV, or −17 for C 2p. A shell may have gaps between its marks, so its centre is a mean and needn't be a level. Weight in a distant band can pull a mark far out, and the centre too.", "Densities of states are of both spins, and are converged to about 5%, except beside narrow peaks and in dips. Those at the Fermi level are averaged over about 0.1 eV, so beside a steep edge they take in its tail.", "The rest of the states lies in shells that aren't named, such as most elements' outer s, or in no orbital, as between the atoms. Most metals' empty p shells aren't projected on, so their neighbours' counts and shares take in part of that weight.", "The empty d shell of Ca is projected on for the shares, and not for the counts.", "The d shell of Ca is wide enough to take in part of the neighbours' states, so its weight at the Fermi level can be too high."], "caution": "The crystal's structure or ground state is in some doubt; see the notes after the results.", "values": {"filled_shells": {"Ru 4d": {"electrons_per_atom": 7.7, "centre_eV": -1.55, "lower_mark_eV": -4.9, "upper_mark_eV": -0.7}, "C 2p": {"electrons_per_atom": 3.4, "centre_eV": -4.69, "lower_mark_eV": -9.5, "upper_mark_eV": -2.1}}, "states_at_the_fermi_level_per_eV_per_atom": 0.046, "mean_states_per_eV_per_atom_in_ranges_from_the_fermi_level": {"−1.5 to 0 eV": 0.53, "−0.3 to 0 eV": 0.09, "0 to 0.3 eV": 0.046, "0 to 1.5 eV": 0.25}, "shares_at_the_fermi_level_percent": {"C 2p": 39, "Ca 3d": 24, "Ru 4d": 9, "the rest": 28}, "states_at_the_fermi_level_per_eV_per_atom_of_its_element": {"Ca 3d": 0.029, "Ru 4d": 0.034, "C 2p": 0.036}}, "structure": {"cell": {"a": 15.507, "b": 3.565, "c": 4.746, "beta": 104.17}, "sites": [["Ca", "2a", 0, 0, 0], ["Ca", "4i", 0.1685, 0, 0.7143], ["Ru", "2d", 0, 0.5, 0.5], ["C", "4i", 0.338, 0, 0.8326], ["C", "4i", 0.3968, 0, 0.6825]], "relaxed_in": "r²SCAN", "starting_structure": "a calculated one from the Open Quantum Materials Database"}, "ground_state": {"method": "r²SCAN", "program": "our DFT code", "energy_above_hull_meV_per_atom": 65, "magnetic_order": "none"}, "notes_on_the_results": {"notes": ["Within 1.5 eV of the Fermi level the density of states, per eV and atom and averaged over about 0.1 eV, is highest (0.87) at −0.85 eV. It stays above half of that from −1.93 to −0.53 eV, which reaches beyond those 1.5 eV. Within 1.5 eV of the Fermi level it is lowest (0.032) at +0.10 eV.", "The remaining notes are on the crystal's structure and ground state.", "The ground state's bands, in r²SCAN, touch or overlap only slightly, and that functional can close a real gap."]}, "run_times": {"this_property": ["Our DFT code, r²SCAN single point with density of states, 2 runs (8 atoms, 800 k-points, 5,054-point k-mesh for the density of states): 40 to 44 s each on 16 vCPUs (AMD EPYC).", "Of these, the runs added for the analysis of the shells (methods run: r²SCAN) used 12 vCPU-minutes.", "Of these, the runs added for the analysis of the Fermi level (methods run: r²SCAN) used 11 vCPU-minutes.", "A calculation may also rest on runs that weren't added for it."]}}